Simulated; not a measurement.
{"formula": "KHC2O4", "space_group": "P2_1/c", "property": "band gap under pressure", "method": {"name": "r²SCAN+rVV10, from cells of slightly less and more volume with the shape and atoms relaxed, at 0 K", "program": "dft", "known_error": "In our tests of r²SCAN on nine mostly stiff crystals without moments, the gap's dE/d ln V was on average 1.0 eV from the measured one and its dE/dP 7 meV per GPa, though a soft crystal's error per GPa can be many times that."}, "notes": ["The remaining notes are on the crystal's structure and ground state.", "The gap in r²SCAN+rVV10 is typically 20 to 30% too narrow, by our tests."], "values": {"gap_slope_with_pressure_meV_per_GPa": -74.8, "gap_slope_with_log_volume_eV": 1.51, "least_direct_gap_slope_with_log_volume_eV": 1.6, "hydrostatic_bulk_modulus_GPa": 20.2}, "structure": {"cell": {"a": 4.243, "b": 12.938, "c": 7.086, "beta": 98.37}, "sites": [["K", "4e", 0.2145, 0.0666, 0.2623], ["H", "4e", 0.1411, 0.7243, 0.9818], ["C", "4e", 0.3052, 0.155, 0.7189], ["C", "4e", 0.4125, 0.6748, 0.6198], ["O", "4e", 0.1359, 0.2326, 0.6657], ["O", "4e", 0.2709, 0.6025, 0.5348], ["O", "4e", 0.2713, 0.0652, 0.6572], ["O", "4e", 0.3437, 0.7277, 0.0864]], "relaxed_in": "r²SCAN+rVV10", "starting_structure": "a calculated one from the Materials Project"}, "ground_state": {"method": "r²SCAN+rVV10", "program": "dft", "energy_above_hull_meV_per_atom": 82, "band_gap_eV": 3.35, "magnetic_order": "none"}, "notes_on_the_results": {"notes": ["With 2% less and more volume (steps of 0.02 in ln V), and the shape and atoms relaxed, the pressure changes by +0.45 and −0.35 GPa, which is a bulk modulus of 20.2 GPa. Each 1% of volume changes a by 0.12%, b by 0.04% and c by 0.94%, and the angles too.", "The r²SCAN+rVV10 gap changes by −28 meV when squeezed and by +33 meV when stretched, so dE/d ln V is 1.51 eV and dE/dP is −74.8 meV per GPa.", "The least direct gap changes by −29 meV when squeezed and by +35 meV when stretched, so its dE/d ln V is 1.60 eV and its dE/dP is −79.2 meV per GPa."]}, "run_times": {"this_property": ["r²SCAN+rVV10 relaxation in a fixed cell, 9 runs (32 atoms, 108 k-points): from 18 s (2 steps) to 47 s (8 steps) on 16 vCPUs, summing to 5.1 min.", "r²SCAN+rVV10 single point with band energies, 3 runs (32 atoms, bands at 36 k-points): from 9 s (24 k-points) to 11 s (36 k-points) on 16 vCPUs (AMD EPYC), summing to 31 s.", "Together these used 90 vCPU-minutes."]}}